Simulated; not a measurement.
{"material": "Hf0.5Zr0.5O2, as a (111) film at -2% biaxial strain", "series": ["Hf0.5Zr0.5O2, in a cell of 32 formula units, as a film at -2% strain: the film's plane changes", "Hf0.5Zr0.5O2, in a cell of 32 formula units, as a (111) film: the strain changes", "Fluorite oxides, in a cell of 32 formula units, as a (111) film at -2% strain: the host changes"], "method": "Plane-wave PAW DFT in our DFT code, with static nuclei, in a neutral periodic cell of 32 formula units, Hf16Zr16O64. Structures were searched with the learned potential PET-MAD, which also proposed the steps, and relaxed on r²SCAN+rVV10's forces at the k-point (¼, ¼, ¼). Values in r²SCAN, PBEsol and LDA are each relaxed again in that functional, on its own lattice, and HSE06's are single points on the r²SCAN+rVV10 structures. Energies, gaps and charges are taken on four k-points that include Γ, after a search for lower electronic states, which also tries spin in the main method, and in the others if the gap is narrow. A gap is between the last filled and the first empty level there, a defect's included. The smooth cutoff is centred at 570 eV, or 510 eV in HSE06. The film is a bulk cell with no surfaces, whose plane is held at this strain from the same composition's stress-free polar phase (positive is tensile). It can stretch and shear out of that plane. The polar phase's long axis is a, its polar and spacer layers alternate along b, and its polar axis is c. Space groups are those of the pure oxides. Each phase was tested for a plateau by relaxing its atoms further, towards 0.001 eV/Å, and then its cell if they moved, and any fall of over 0.5 meV per formula unit was kept. The cations are in one fixed quasi-random arrangement. Coordinations are Hoppe's effective ones, with their weighted bond lengths. Each rival phase is clamped to the same plane, in the lowest of the orientations that fit it best. The polar phase has the film's named orientation, and is listed again in its own lowest one, which is the fair match for its rivals. Lattices are in the first one's axes. The other methods keep the main one's orientations, which needn't be their lowest, as the functionals differ in how far they favour a denser one. A phase that wasn't found may last in an orientation that fits less well. Two cells' levels are lined up by the mean electrostatic potential at their O atoms. There is no vibrational, surface or interface energy.", "known_errors": ["The checks against measurements give mean differences, for r²SCAN+rVV10 unless another method is named. Our marks were set beforehand. A value's is in brackets, and changes between compositions or stresses have to be within 50% of their size, with 80% going the right way.", "The polar phase's lattice constants, against measured ones of HfO2 with Ce, Y or Zr and of ZrO2: 0.6% off on 16 values (mark 1%). This met our marks.", "The HSE06 gap, against a film of Hf0.5Zr0.5O2: 6% too high on 1 value (mark 10%). This met our marks.", "The tetragonal phase's energy over the monoclinic's at 0 K, against the heats of that change in hot HfO2 and ZrO2: 28% too high on 2 values (mark 30%); the change is 98% off. This missed our marks.", "Whether the dopants with which one lab found a high remanent polarisation (Y, La, Sr, Ba, Nd, Sm and Er) favour polar over monoclinic HfO2, at 6.25%, more than those with a low one (Al, Ga, In, Mg, Co and Ni): 42 of 42 pairs go the right way. This met our marks. The order within either group wasn't tested.", "Which way HfO2's phases move with more Y, Sr, Ba, Mg or Ce, against experiment: 5 of 6 go the right way. This met our marks. The wrong one is Mg's.", "Other dopants weren't checked, nor the effects of vacancies or strain.", "VASP's r²SCAN+rVV10 differs by 6% on 23 energies (of 36 meV per formula unit on average).", "In undoped crystals, on 33 energies (of 47 meV per formula unit on average), the differences from the RPA are 6% for r²SCAN+rVV10, 33% for r²SCAN, 13% for PBEsol, 35% for LDA and 50% for HSE06.", "A doped cell's stress-free phases are searched twice, the second time harder. So a lower form may remain.", "Another quasi-random arrangement of the dopants changed 84 energies between phases by 24% on average, and 28 meV per formula unit at most."], "doubts": ["Some of these results are doubtful; see the notes after them."], "energy_over_the_polar_phase_meV_per_formula_unit": {"monoclinic (P2₁/c)": {"r²SCAN+rVV10": 11.3, "r²SCAN": -7.4, "PBEsol": 0.9, "LDA": 18.6, "HSE06": -21.0, "methods_agree_on_the_sign": "no"}, "antipolar orthorhombic (Pbca)": {"r²SCAN+rVV10": -23.3, "r²SCAN": -19.7, "PBEsol": -19.7, "LDA": -21.4, "HSE06": -17.8, "methods_agree_on_the_sign": "yes"}, "tetragonal (P4₂/nmc)": {"r²SCAN+rVV10": 23.4, "r²SCAN": 16.7, "PBEsol": 14.8, "LDA": 20.4, "HSE06": 7.1, "methods_agree_on_the_sign": "yes"}, "best-oriented polar": {"r²SCAN+rVV10": -0.3, "r²SCAN": -0.4, "PBEsol": -0.4, "LDA": -0.3, "HSE06": -0.4, "methods_agree_on_the_sign": "too close to tell"}}, "lowest_of_these": {"r²SCAN+rVV10": "antipolar", "r²SCAN": "antipolar", "PBEsol": "antipolar", "LDA": "antipolar", "HSE06": "monoclinic"}, "changes": {"from": "Hf0.5Zr0.5O2, as a (111) film at 0% biaxial strain", "the monoclinic (P2₁/c) phase's energy over that of the polar phase in the film's named orientation, in meV per formula unit": {"r²SCAN+rVV10": -36.1, "r²SCAN": -34.0, "PBEsol": -36.0, "LDA": -40.6, "HSE06": -34.2, "methods_agree_on_the_sign": "yes", "note": "In the other case a cell that this rests on has partly collapsed towards another phase or variant."}, "the antipolar orthorhombic (Pbca) phase's energy over that of the polar phase in the film's named orientation, in meV per formula unit": {"r²SCAN+rVV10": -7.2, "r²SCAN": -7.4, "PBEsol": -6.3, "LDA": -6.1, "HSE06": -7.5, "methods_agree_on_the_sign": "yes"}, "the tetragonal (P4₂/nmc) phase's energy over that of the polar phase in the film's named orientation, in meV per formula unit": {"r²SCAN+rVV10": -31.1, "r²SCAN": -40.1, "PBEsol": -36.5, "LDA": -20.5, "HSE06": -47.6, "methods_agree_on_the_sign": "yes"}, "the best-oriented polar phase's energy over that of the polar phase in the film's named orientation, in meV per formula unit": {"r²SCAN+rVV10": -0.3, "r²SCAN": -0.4, "PBEsol": -0.4, "LDA": -0.3, "HSE06": -0.4, "methods_agree_on_the_sign": "too close to tell"}, "the polar phase's gap, in eV": {"r²SCAN+rVV10": 0.02, "r²SCAN": 0.0, "PBEsol": 0.0, "LDA": 0.0, "HSE06": 0.01, "methods_agree_on_the_sign": "too close to tell"}, "the polar phase's last filled and first empty levels, in eV": {"HSE06": [0.0, 0.01]}}, "phases": {"polar orthorhombic (Pca2₁)": {"search": "PET-MAD relaxed 1 start, of which 1 kept this phase, and r²SCAN+rVV10 refined 1.", "r²SCAN+rVV10": {"a_b_c_A": [5.201, 5.006, 5.031], "angles_deg": [88.5, 88.6, 88.6], "volume_per_cation_site_A3": 32.72, "by_element": {"Hf": {"coordination": 6.8, "bond_A": 2.118, "bader_charge_e": 2.73}, "Zr": {"coordination": 6.8, "bond_A": 2.131, "bader_charge_e": 2.69}, "O": {"coordination": 3.4, "bond_A": 2.123, "bader_charge_e": -1.35}}, "mean_anion_shifts_from_fluorite_A": {"tetragonal_along_a": 0.349, "polar_along_c": 0.3, "antipolar_along_c": 0.294}, "mean_stress_in_the_plane_GPa": -8.8}, "r²SCAN": {"a_b_c_A": [5.216, 5.017, 5.047], "angles_deg": [88.4, 88.6, 88.6]}, "PBEsol": {"a_b_c_A": [5.194, 5.001, 5.025], "angles_deg": [88.4, 88.6, 88.6]}, "LDA": {"a_b_c_A": [5.15, 4.963, 4.982], "angles_deg": [88.5, 88.6, 88.6]}, "gap_eV": {"r²SCAN+rVV10": 4.6, "r²SCAN": 4.58, "PBEsol": 4.03, "LDA": 4.06, "HSE06": 5.73}}, "monoclinic (P2₁/c)": {"search": "PET-MAD relaxed 2 starts, of which 2 kept this phase, and r²SCAN+rVV10 refined 2.", "r²SCAN+rVV10": {"a_b_c_A": [5.041, 5.156, 5.351], "angles_deg": [83.5, 86.9, 88.8], "volume_per_cation_site_A3": 34.49, "by_element": {"Hf": {"coordination": 6.4, "bond_A": 2.113, "bader_charge_e": 2.73}, "Zr": {"coordination": 6.3, "bond_A": 2.122, "bader_charge_e": 2.69}, "O": {"coordination": 3.3, "bond_A": 2.121, "bader_charge_e": -1.35}}, "mean_stress_in_the_plane_GPa": -3.0}, "r²SCAN": {"a_b_c_A": [5.055, 5.169, 5.372], "angles_deg": [83.5, 86.8, 88.8]}, "PBEsol": {"a_b_c_A": [5.038, 5.152, 5.349], "angles_deg": [83.5, 86.8, 88.7]}, "LDA": {"a_b_c_A": [4.996, 5.113, 5.293], "angles_deg": [83.6, 86.9, 88.7]}, "gap_eV": {"r²SCAN+rVV10": 4.76, "r²SCAN": 4.8, "PBEsol": 4.22, "LDA": 4.17, "HSE06": 5.9}, "last_filled_and_first_empty_levels'_shifts_from_the_polar_phase_eV": {"HSE06": [-0.14, 0.03]}}, "antipolar orthorhombic (Pbca)": {"search": "PET-MAD relaxed 2 starts, of which 2 kept this phase, and r²SCAN+rVV10 refined 2.", "r²SCAN+rVV10": {"a_b_c_A": [5.201, 4.983, 5.03], "angles_deg": [88.7, 88.6, 88.9], "volume_per_cation_site_A3": 32.57, "by_element": {"Hf": {"coordination": 6.8, "bond_A": 2.122, "bader_charge_e": 2.73}, "Zr": {"coordination": 6.8, "bond_A": 2.134, "bader_charge_e": 2.69}, "O": {"coordination": 3.4, "bond_A": 2.126, "bader_charge_e": -1.35}}, "mean_stress_in_the_plane_GPa": -8.1}, "r²SCAN": {"a_b_c_A": [5.213, 4.996, 5.045], "angles_deg": [88.7, 88.7, 88.9]}, "PBEsol": {"a_b_c_A": [5.194, 4.978, 5.024], "angles_deg": [88.7, 88.6, 88.9]}, "LDA": {"a_b_c_A": [5.153, 4.94, 4.981], "angles_deg": [88.7, 88.6, 88.8]}, "gap_eV": {"r²SCAN+rVV10": 4.57, "r²SCAN": 4.56, "PBEsol": 4.0, "LDA": 4.01, "HSE06": 5.71}, "last_filled_and_first_empty_levels'_shifts_from_the_polar_phase_eV": {"HSE06": [-0.12, -0.14]}}, "tetragonal (P4₂/nmc)": {"search": "PET-MAD relaxed 3 starts, of which 2 kept this phase, and r²SCAN+rVV10 refined 2.", "r²SCAN+rVV10": {"a_b_c_A": [5.263, 5.112, 5.115], "angles_deg": [86.4, 87.1, 86.8], "volume_per_cation_site_A3": 34.24, "by_element": {"Hf": {"coordination": 6.3, "bond_A": 2.122, "bader_charge_e": 2.73}, "Zr": {"coordination": 6.3, "bond_A": 2.134, "bader_charge_e": 2.69}, "O": {"coordination": 3.2, "bond_A": 2.13, "bader_charge_e": -1.35}}, "mean_stress_in_the_plane_GPa": 2.3}, "r²SCAN": {"a_b_c_A": [5.292, 5.127, 5.13], "angles_deg": [86.4, 86.9, 86.7]}, "PBEsol": {"a_b_c_A": [5.26, 5.114, 5.117], "angles_deg": [86.2, 86.9, 86.7]}, "LDA": {"a_b_c_A": [5.188, 5.069, 5.071], "angles_deg": [86.3, 87.2, 87.1]}, "gap_eV": {"r²SCAN+rVV10": 4.36, "r²SCAN": 4.38, "PBEsol": 3.78, "LDA": 3.78, "HSE06": 5.5}, "last_filled_and_first_empty_levels'_shifts_from_the_polar_phase_eV": {"HSE06": [-0.12, -0.35]}}, "non-polar orthorhombic (Pbcn)": {"search": "PET-MAD relaxed 2 starts, of which 0 kept this phase, and r²SCAN+rVV10 refined 1.", "not_found": "In r²SCAN+rVV10 it relaxed to a structure nearer to the monoclinic phase. It ended 0.21 Å rms from the pure monoclinic phase, with 0 atoms over 0.7 Å from its sites, and 39% of the way to the tetragonal phase. That end lies at +11.3 meV per formula unit from the polar phase."}, "best-oriented polar": {"search": "PET-MAD relaxed 3 starts, of which 3 kept this phase, and r²SCAN+rVV10 refined 2.", "r²SCAN+rVV10": {"a_b_c_A": [5.202, 5.025, 5.013], "angles_deg": [88.4, 88.8, 88.4], "volume_per_cation_site_A3": 32.73, "by_element": {"Hf": {"coordination": 6.8, "bond_A": 2.119, "bader_charge_e": 2.73}, "Zr": {"coordination": 6.8, "bond_A": 2.131, "bader_charge_e": 2.69}, "O": {"coordination": 3.4, "bond_A": 2.123, "bader_charge_e": -1.35}}, "mean_stress_in_the_plane_GPa": -8.7}, "r²SCAN": {"a_b_c_A": [5.217, 5.04, 5.025], "angles_deg": [88.4, 88.8, 88.4]}, "PBEsol": {"a_b_c_A": [5.194, 5.019, 5.007], "angles_deg": [88.4, 88.8, 88.4]}, "LDA": {"a_b_c_A": [5.151, 4.978, 4.968], "angles_deg": [88.4, 88.7, 88.5]}, "gap_eV": {"r²SCAN+rVV10": 4.6, "r²SCAN": 4.59, "PBEsol": 4.04, "LDA": 4.06, "HSE06": 5.73}, "last_filled_and_first_empty_levels'_shifts_from_the_polar_phase_eV": {"HSE06": [0.0, 0.0]}}}, "r²SCAN+rVV10_structure_of_the_polar_phase": {"cell_A": [[10.401, 0.132, 0.137], [0.11, 10.01, 0.137], [0.11, 0.132, 10.061]], "fractional_positions": {"Hf": "0.0154 0.0078 0.0006; 0.0155 0.0084 0.5004; 0.9831 0.2409 0.7483; 0.0155 0.5079 0.5011; 0.9839 0.7414 0.2494; 0.2667 0.2410 0.5000; 0.2665 0.7401 0.4996; 0.4837 0.2419 0.2493; 0.4839 0.2418 0.7492; 0.5158 0.5078 0.0008; 0.5155 0.5075 0.5006; 0.4837 0.7408 0.2490; 0.7342 0.0114 0.7509; 0.7663 0.2396 0.9994; 0.7664 0.2403 0.5003; 0.7666 0.7409 0.0007", "Zr": "0.9839 0.2416 0.2490; 0.0139 0.5072 0.0001; 0.9834 0.7426 0.7488; 0.2348 0.0097 0.2510; 0.2344 0.0109 0.7500; 0.2664 0.2408 0.9996; 0.2351 0.5104 0.2511; 0.2347 0.5099 0.7501; 0.2656 0.7402 0.9996; 0.5153 0.0073 0.0006; 0.5147 0.0080 0.5002; 0.4843 0.7415 0.7485; 0.7349 0.0104 0.2505; 0.7345 0.5098 0.2508; 0.7347 0.5094 0.7510; 0.7666 0.7410 0.4996", "O": "0.1305 0.1449 0.1243; 0.1182 0.1477 0.3765; 0.1299 0.1477 0.6239; 0.1165 0.1476 0.8752; 0.0652 0.4136 0.1859; 0.1844 0.4129 0.4352; 0.0641 0.4134 0.6857; 0.1851 0.4132 0.9344; 0.1301 0.6465 0.1257; 0.1180 0.6484 0.3764; 0.1309 0.6463 0.6238; 0.1177 0.6473 0.8757; 0.0650 0.9130 0.1848; 0.1850 0.9129 0.4354; 0.0644 0.9151 0.6849; 0.1851 0.9137 0.9340; 0.3827 0.1060 0.1270; 0.3677 0.1065 0.3755; 0.3819 0.1070 0.6261; 0.3684 0.1055 0.8749; 0.3143 0.3380 0.1832; 0.4349 0.3401 0.4329; 0.3139 0.3375 0.6822; 0.4363 0.3397 0.9323; 0.3829 0.6053 0.1261; 0.3684 0.6054 0.3756; 0.3818 0.6054 0.6250; 0.3685 0.6039 0.8756; 0.3148 0.8377 0.1836; 0.4356 0.8385 0.4329; 0.3134 0.8383 0.6812; 0.4355 0.8388 0.9335; 0.6307 0.1476 0.1248; 0.6182 0.1494 0.3759; 0.6309 0.1472 0.6253; 0.6189 0.1485 0.8754; 0.5645 0.4137 0.1853; 0.6846 0.4125 0.4347; 0.5642 0.4135 0.6850; 0.6848 0.4122 0.9350; 0.6304 0.6469 0.1246; 0.6172 0.6474 0.3758; 0.6307 0.6452 0.6245; 0.6180 0.6474 0.8768; 0.5654 0.9132 0.1867; 0.6855 0.9140 0.4348; 0.5655 0.9151 0.6871; 0.6862 0.9129 0.9336; 0.8818 0.1052 0.1250; 0.8679 0.1052 0.3762; 0.8815 0.1047 0.6260; 0.8678 0.1039 0.8749; 0.8140 0.3385 0.1802; 0.9345 0.3398 0.4346; 0.8134 0.3368 0.6825; 0.9349 0.3381 0.9316; 0.8820 0.6066 0.1267; 0.8692 0.6047 0.3757; 0.8823 0.6050 0.6263; 0.8666 0.6060 0.8762; 0.8138 0.8374 0.1834; 0.9364 0.8401 0.4327; 0.8134 0.8393 0.6833; 0.9358 0.8390 0.9356"}}, "notes_on_the_results": {"doubts": ["The cell that is listed as the monoclinic phase is strongly distorted, and lies 39% of the way to the tetragonal phase.", "The cell that is listed as tetragonal is so only on average. It has distorted with the cell's own period, and only 0% of the Hf and Zr that could have eight bonds keep them. An undistorted tetragonal phase would lie higher."]}, "run_times": ["one phase's search with PET-MAD, and its r²SCAN+rVV10 relaxations in our DFT code, 5 runs (96 atoms): 59 to 85 s each on 4 vCPUs (AMD EPYC).", "tighter r²SCAN+rVV10 relaxations of the phases in our DFT code, 6 runs (96 atoms): 52 to 228 s each on 8 vCPUs (AMD EPYC, Intel Xeon).", "one phase's r²SCAN+rVV10 relaxations in our DFT code as a clamped film, with starts and steps from PET-MAD, 6 runs (96 atoms): 75 to 251 s each on 4 vCPUs (AMD EPYC).", "r²SCAN+rVV10 single points in our DFT code, with a search for lower electronic states and Bader charges (96 atoms): 1,549 s on 16 vCPUs (Intel Xeon).", "the phases, bands and saddle relaxed again in r²SCAN, in our DFT code, with steps from PET-MAD (96 atoms): 1,174 s on 8 vCPUs (AMD EPYC).", "tighter r²SCAN relaxations of the phases in our DFT code (96 atoms): 566 s on 8 vCPUs (Intel Xeon).", "r²SCAN single points in our DFT code, with a search for lower electronic states (96 atoms): 319 s on 16 vCPUs (AMD EPYC).", "the phases, bands and saddle relaxed again in PBEsol, in our DFT code, with steps from PET-MAD (96 atoms): 1,033 s on 8 vCPUs (AMD EPYC).", "tighter PBEsol relaxations of the phases in our DFT code (96 atoms): 391 s on 8 vCPUs (Intel Xeon).", "PBEsol single points in our DFT code, with a search for lower electronic states (96 atoms): 157 s on 16 vCPUs (Intel Xeon).", "the phases, bands and saddle relaxed again in LDA, in our DFT code, with steps from PET-MAD (96 atoms): 1,173 s on 8 vCPUs (AMD EPYC).", "tighter LDA relaxations of the phases in our DFT code (96 atoms): 337 s on 8 vCPUs (AMD EPYC).", "LDA single points in our DFT code, with a search for lower electronic states (96 atoms): 61 s on 16 vCPUs (AMD EPYC).", "HSE06 single points in our DFT code, with a search for lower electronic states (96 atoms): 73 s on one H200."]}